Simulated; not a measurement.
{"formula": "CuHgSeBr", "space_group": "Pmma", "property": "point defect", "of": {"defect": "Se on Br's site", "site": ["Br", "2e", 0.25, 0, 0.4878]}, "method": {"name": "r²SCAN+rVV10 supercell at one k-point, searched from several starting structures in PBEsol, corrected for its size, and set against HSE06's band edges", "program": "VASP 6.6.1, with our DFT code for the band edges and the permittivity, and pydefect 0.10.1 for the correction", "known_error": "This sort of defect wasn't checked systematically, but donors' levels deeper than 0.1 eV were 0.4 eV from measured ones on average, and anion vacancies' 0.6 eV, and localised holes were up to 0.8 eV too deep; formation energies were 0.5 eV off for Schottky and Frenkel pairs, nearly all in halides, and a like calculation of neutral oxygen vacancies was 0.8 eV off."}, "notes": ["Only the nearest neighbours are listed, so longer bonds may be left out.", "The remaining notes are on the crystal's structure and ground state.", "r²SCAN binds monovalent Cu in halides too weakly against divalent Cu and the metal, by 0.3 to 0.5 eV for each Cu atom in our tests against measurement. So it makes the real CuCl, CuBr and CuI unstable, and halides with less Cu too stable.", "r²SCAN+rVV10 puts Cu's and Ag's filled d levels too high, so such a compound's gap is typically 0.6 to 1.1 eV too narrow, and can close."], "caution": "Some of these results are doubtful; see the notes after them.", "values": {"host_band_gap_eV": 1.82, "stable_charges": [0, -1], "further_charges_may_be_stable": true, "transition_levels": [{"charges": "0/-1", "above_valence_band_eV": 0.49, "below_conduction_band_eV": 1.32, "kind": "hole localised at the defect"}], "formation_energy_with_fermi_level_at_valence_band_top_eV": {"0": 1.09, "-1": 1.58}, "formation_energy_with_fermi_level_in_mid_gap_eV": 0.68, "growth_for_these_energies": {"chemical_potentials_from_elements_at_0_K_eV": {"Se": -0.41, "Br": -0.69}, "in_equilibrium_with": ["the phases into which the crystal would decompose, in its place", "solid Cu₃Br₄ from OQMD", "solid HgBr from the Materials Project", "solid Cu₃Se₂ from the Materials Project", "solid Hg₃Se₂Br₂ from the Materials Project"]}, "unpaired_electrons": {"0": 1, "-1": 0}}, "structure": {"cell": {"a": 9.883, "b": 4.264, "c": 9.631}, "sites": [["Cu", "4i", 0.1109, 0, 0.279], ["Hg", "2b", 0, 0.5, 0], ["Hg", "2f", 0.25, 0.5, 0.7152], ["Se", "4j", -0.004, 0.5, 0.7399], ["Br", "2e", 0.25, 0, 0.0486], ["Br", "2e", 0.25, 0, 0.4878]], "relaxed_in": "r²SCAN+rVV10", "starting_structure": "a measured one from the Crystallography Open Database"}, "ground_state": {"method": "r²SCAN+rVV10", "program": "our DFT code", "energy_above_hull_meV_per_atom": 23, "magnetic_order": "none"}, "notes_on_the_results": {"notes": ["Charges from +1 to −1 were calculated, in a supercell of 48 atoms whose images lie 9.6 Å apart. There, at one mean-value k-point, away from Γ, VASP relaxed nine defect structures with PBEsol, and then, with r²SCAN+rVV10, the best at each charge that the defect held. A relaxation stops, often at its first step in the second functional, once it is predicted to gain under 4 meV more in the first or 8 meV in the second, and that gain is counted. One that runs out of steps may have up to 50 meV left. The size correction (after Kumagai and Oba) uses a static permittivity of 9.1 to 13.5 by axis. Of two sites it is on the one that is lowest at a charge of −1, by 0.11 eV in PBEsol. Its other charges were started only there, and on another site its levels may differ.", "Aligned by the mean electrostatic potential, HSE06's valence-band top lies 0.74 eV below r²SCAN+rVV10's, and its conduction-band bottom 0.21 eV above r²SCAN+rVV10's, whose gap is 0.86 eV with the supercell's settings. These values leave out spin–orbit coupling, which hardly changes the ground state's gap. Unless it is said below, a deep level stays put while those edges move, so its depth changes by that edge's shift.", "At the level (0/−1) the hole is localised on and around one Cu (one with 1 Br and 3 Se neighbours). Its energy is taken from the orbital that it empties, in the distorted cell with that orbital filled, since r²SCAN would spread it out, and moves with the valence-band top from r²SCAN to HSE06. In our tests holes that spread this far over their neighbours came out 0.2 to 0.3 eV too deep in a cell of the usual size. It isn't known whether the defect can turn positive, since no starting structure put a second hole into the first one's distortion.", "At a charge of −1, it has 2 Cu at 2.32 Å and 2 Hg at 2.66 Å, where Br had 2 Cu at 2.44 Å. At a charge of 0 the defect has the localised hole. 27% of its orbital is on one Cu, with 25% on another Cu and 19% on one Se nearby. The first Cu's 3 bonds to Se, of 2.31 to 2.39 Å, lengthen by 0.02 Å, and its bond to Br, of 2.73 Å, shortens by 0.10 Å.", "By these energies the crystal can't form from Br₂ at 1000 K and 1 bar (−1.08 eV for Br), so, of the growths that its competing phases allow, the one that needs the least of that gas is taken, whether or not it is the best. These energies put the crystal 23 meV per atom above its competing phases of other formulas, which is within the functional's error, so it is taken as level with them, which narrows the chemical potentials' range or fixes them.", "The following capture's numbers are only for information, and aren't settled, since the carrier is loosely trapped, and in GaN such a one's emission came out 0.8 eV too low. At a charge of 0 the defect can capture an electron from the conduction-band bottom, which frees 1.32 eV. The atoms then move, by 3.1 amu^½ Å in mass-weighted distance, and give 0.21 eV to phonons, so the emission peaks at 1.11 eV. Of that relaxation, 0.09 eV is the correction for the cell's size, mostly for the ions' polarisation beyond it. The motion and its forces are only those within the cell. By the forces that set off that motion, the phonons' mean energy is 15 meV, and so the Huang–Rhys factor is 14. That makes the band 0.13 eV wide at half its height in the cold, and 0.25 eV at 300 K. The two states' parabolas cross 1.5 eV up, which is the classical barrier to capture without light. Any error in HSE06's gap passes into these energies.", "With the Fermi level less than 0.23 eV below the conduction-band bottom its energy is below zero, so it would form until it had pushed the Fermi level back."]}, "run_times": {"this_property": ["Our DFT code, r²SCAN single point, 2 runs (16 atoms): 16 s (24 k-points) and 31 s (108 k-points) on 4 vCPUs (AMD EPYC).", "Our DFT code, r²SCAN single point with band energies (16 atoms, 72 k-points, bands at 81 k-points): 34 s on 16 vCPUs (AMD EPYC).", "Our DFT code, r²SCAN single point with band energies (16 atoms, 72 k-points, bands at 4 k-points): 26 s on 4 vCPUs (AMD EPYC).", "Our DFT code, HSE06 single point with band energies (16 atoms, 63 k-points, bands at 2 k-points): 2.1 min on 32 vCPUs (AMD EPYC).", "Our DFT code, r²SCAN single point with band energies (16 atoms, 63 k-points, bands at 4 k-points): 15 s on 4 vCPUs (AMD EPYC).", "Our DFT code, r²SCAN DFPT Γ-point phonons, permittivity and Born charges with their ground state (16 atoms, 72 k-points, further k-points of its own for the field's response): 3.1 min on 16 vCPUs (AMD EPYC).", "pydefect, finite-size charge corrections, 14 runs: 2 to 3 s each on 4 vCPUs (AMD EPYC), summing to 37 s.", "Its runs, timed or not, include those on the perfect crystal, and any on an element, but not those behind its hull of competing phases."]}}